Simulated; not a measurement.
{"formula": "SrCa4Te5", "space_group": "I4/mmm", "property": "relaxed structure and formation energy", "method": {"name": "r²SCAN+rVV10", "program": "dft", "known_error": "On compounds with a large volume per atom in our tests, it missed measured formation enthalpies by 0.06 eV per atom and volumes by 1.7% on average. Its competing phases and elements may have used one too. Put on one zero, their energies agreed within 0.13 meV per atom in nine of ten, but about one magnetic run in fifty ended in another state."}, "notes": ["A learned potential took the relaxation's first steps, and DFT finished it. No distortion of lower symmetry was looked for, except any that an order of spins or orbitals brings, so the crystal may be unstable against one.", "The values with spin–orbit coupling rest on a further run, with no atom moved. All the others leave it out.", "The hull is built from a list of measured and predicted phases of these elements, in the same method. Most of those were relaxed by a learned potential and then loosely by DFT, which in a few left the potential's cell as it was.", "A label such as Ca1 counts that element's sites, in the structure's order.", "The formation energy is relative to fcc Sr (ferromagnetic in r²SCAN+rVV10, unlike the real metal; the moments lower that metal by about 8 meV per Sr atom), fcc Ca and trigonal Te.", "Our list of phases has no other structure of this formula, so none was compared.", "The gap in r²SCAN+rVV10 is typically 20 to 30% too narrow, by our tests.", "With spin–orbit coupling a gap in r²SCAN+rVV10 is usually too narrow, so it needn't be nearer the real one than the gap without."], "values": {"formation_energy_eV_per_atom": -1.938, "energy_above_hull_meV_per_atom": 11, "cohesive_energy_eV_per_atom": 4.27, "band_gap_eV": 1.91, "gap_is_direct": false, "least_direct_gap_eV": 1.98, "density_g_per_cm3": 4.45, "volume_Å3_per_atom": 33.05, "magnetic_order": "none", "formation_energy_with_spin_orbit_eV_per_atom": -1.929, "band_gap_with_spin_orbit_eV": 1.64, "least_direct_gap_with_spin_orbit_eV": 1.7, "dimensions_of_bonding": 3, "is_polar": false, "nearest_neighbours_Å": {"Ca–Te": 3.15, "Sr–Te": 3.21}, "neighbours": {"Sr": "6 Te (4 at 3.21 and 2 at 3.29 Å) [SrTe₆ octahedron]", "Ca1": "6 Te (1 at 3.15, 1 at 3.16 and 4 at 3.21 Å) [CaTe₆ octahedron]", "Ca2": "6 Te (1 at 3.17, 4 at 3.21 and 1 at 3.25 Å) [CaTe₆ octahedron]", "Te1": "4 Sr at 3.21 Å and 2 Ca at 3.25 Å", "Te2": "5 Ca (1 at 3.15 and 4 at 3.21 Å) and 1 Sr at 3.29 Å", "Te3": "6 Ca (1 at 3.16, 1 at 3.17 and 4 at 3.21 Å)"}, "lowest_mixture_of_other_formulas": [{"formula": "CaTe", "space_group": "Fm-3m", "share_of_atoms": 0.8, "formation_energy_eV_per_atom": -1.927, "structure_is_from": "the Materials Project"}, {"formula": "SrTe", "space_group": "Fm-3m", "share_of_atoms": 0.2, "formation_energy_eV_per_atom": -2.04, "structure_is_from": "the Materials Project"}], "energy_above_that_mixture_meV_per_atom": 11}, "structure": {"cell": {"a": 4.542, "c": 32.041}, "sites": [["Sr", "2a", 0, 0, 0], ["Ca", "4e", 0, 0, 0.2011], ["Ca", "4e", 0, 0, 0.3987], ["Te", "2b", 0, 0, 0.5], ["Te", "4e", 0, 0, 0.1026], ["Te", "4e", 0, 0, 0.2997]], "relaxed_in": "r²SCAN+rVV10", "before_relaxation": {"source": "a calculated one from the Alexandria database", "space_group": "I4/mmm", "cell": {"a": 4.577, "c": 32.282}, "sites": [["Sr", "2a", 0, 0, 0], ["Ca", "4e", 0, 0, 0.201], ["Ca", "4e", 0, 0, 0.3986], ["Te", "2b", 0, 0, 0.5], ["Te", "4e", 0, 0, 0.1027], ["Te", "4e", 0, 0, 0.2997]]}}, "notes_on_the_results": {"notes": ["Through its 6 Te, Sr shares edges with 4 Sr and 8 Ca, and corners with 4 Sr (Sr–Te–Sr 180°) and 2 Ca. Through its 6 Te, Ca1 shares edges with 12 Ca, and corners with 1 Sr and 5 Ca (Ca–Te–Ca 179 to 180°). Through its 6 Te, Ca2 shares edges with 4 Sr and 8 Ca, and corners with 6 Ca (Ca–Te–Ca 179 to 180°).", "The relaxed crystal is itself among the listed phases, one from Alexandria.", "No moments survive from a start with parallel spins.", "The band gap is indirect, from Γ to the zone-boundary point k = (0, 0, 1). At their nearest, the two edges' k-points lie 0.20 Å⁻¹ apart. The least direct gap lies at a point near k = (0, 0, 0.33). Here k is in the reciprocal axes of the conventional cell."]}, "run_times": {"relaxation_and_ground_state": ["The learned potential PET-MAD, first guess at the structure, which DFT may not use (10 atoms): 12 s on 4 vCPUs (AMD EPYC).", "r²SCAN+rVV10 single point, 3 runs (10 atoms): from 8 s (25 k-points) to 15 s (25 k-points, spin-polarised) on 4 vCPUs (AMD EPYC), summing to 36 s.", "r²SCAN+rVV10 relaxation (10 atoms, 25 k-points, 4 steps): 14 s on 4 vCPUs (AMD EPYC).", "r²SCAN+rVV10 single point with band energies (10 atoms, 25 k-points, bands at 49 k-points): 9 s on 16 vCPUs (AMD EPYC).", "r²SCAN+rVV10 single point with band energies, 2 runs (10 atoms, 25 k-points): 10 s (bands at 6 k-points) and 17 s (bands at 23 k-points) on 4 vCPUs (AMD EPYC).", "r²SCAN+rVV10+SOC single point with band energies, 2 runs (10 atoms, 25 k-points): 12 s (bands at 10 k-points) and 13 s (with a search for the band edges over many further k-points) on 16 vCPUs (AMD EPYC).", "Together these used 15 vCPU-minutes."]}}